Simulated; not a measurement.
{"formula": "BiTaO4", "space_group": "Pnna", "property": "point defect", "of": {"defect": "Ta vacancy"}, "method": {"name": "r²SCAN supercell at one k-point, searched from several starting structures in PBEsol, corrected for its size, and set against HSE06's band edges", "program": "VASP 6.6.1, with our DFT code for the band edges and the permittivity, our DFT code for the search for higher spins, and pydefect 0.10.1 for the correction", "known_error": "This sort of defect wasn't checked systematically, but donors' levels deeper than 0.1 eV were 0.4 eV from measured ones on average, and anion vacancies' 0.6 eV; formation energies were 0.5 eV off for Schottky and Frenkel pairs, nearly all in halides, and a like calculation of neutral oxygen vacancies was 0.8 eV off."}, "notes": ["Charges from +3 to −5 were calculated, in a supercell of 96 atoms whose images lie 11.3 Å apart. There, at one mean-value k-point, away from Γ, VASP relaxed 75 defect structures with PBEsol, and then, with r²SCAN, the best at each charge that the defect held. A relaxation stops, often at its first step in the second functional, once it is predicted to gain under 4 meV more in the first or 8 meV in the second, and that gain is counted. One that runs out of steps may have up to 50 meV left. The size correction (after Kumagai and Oba) uses a static permittivity of 30 to 112 by axis.", "The remaining notes are on the crystal's structure and ground state.", "With spin–orbit coupling a gap in r²SCAN is usually too narrow, so it needn't be nearer the real one than the gap without."], "caution": "Some of these results are doubtful; see the notes after them.", "structure": {"cell": {"a": 5.66, "b": 11.801, "c": 4.985}, "sites": [["Bi", "4c", 0.25, 0, 0.2209], ["Ta", "4d", 0.6361, 0.25, 0.25], ["O", "8e", 0.0849, 0.0977, 0.9123], ["O", "8e", 0.1435, 0.6959, 0.0058]], "relaxed_in": "r²SCAN", "starting_structure": "a measured one from the Crystallography Open Database"}, "values": {"host_band_gap_eV": 4.45, "stable_charges": null, "transition_levels": [{"charges": "+3/+2", "above_valence_band_eV": 1.27, "below_conduction_band_eV": 3.18}, {"charges": "+2/+1", "above_valence_band_eV": null, "below_conduction_band_eV": null}, {"charges": "+1/0", "above_valence_band_eV": null, "below_conduction_band_eV": null}, {"charges": "0/-2", "above_valence_band_eV": 1.34, "below_conduction_band_eV": 3.11}, {"charges": "-2/-3", "above_valence_band_eV": 1.65, "below_conduction_band_eV": 2.8}, {"charges": "-3/-5", "above_valence_band_eV": 2.37, "below_conduction_band_eV": 2.08}], "formation_energy_with_fermi_level_at_valence_band_top_eV": {"+3": 3.02, "+2": 4.29, "+1": null, "0": 6.9, "-1": 8.4, "-2": 9.59, "-3": 11.24, "-5": 15.99}, "formation_energy_with_fermi_level_in_mid_gap_eV": 4.57, "growth_for_these_energies": {"favours_the_defect": "most", "chemical_potentials_from_elements_at_0_K_eV": {"Ta": -8.53}, "in_equilibrium_with": ["O₂ gas at 1000 K and 1 bar", "solid Bi₄Ta₂O₁₁ from the Materials Project"]}, "opposite_growth": {"chemical_potentials_from_elements_at_0_K_eV": {"Ta": -4.69}, "in_equilibrium_with": ["elemental Bi", "solid BiTa₇O₁₉ from the Materials Project"], "adds_to_formation_energy_eV": 3.84}, "unpaired_electrons": {"+3": 2, "+2": 1, "+1": null, "0": 1, "-2": 1, "-3": 0, "-5": 0}}, "ground_state": {"method": "r²SCAN", "program": "our DFT code", "energy_above_hull_meV_per_atom": 0, "magnetic_order": "none"}, "notes_on_the_results": {"notes": ["Aligned by the mean electrostatic potential, HSE06's valence-band top lies 0.67 eV below r²SCAN's, and its conduction-band bottom 0.28 eV above r²SCAN's, whose gap is 3.50 eV with the supercell's settings. These values leave out spin–orbit coupling, which narrows the ground state's gap by 0.27 eV. Unless it is said below, a deep level stays put while those edges move, so its depth changes by that edge's shift.", "The level (0/−2) takes more than one electron at once (negative U), and there the charge −1 lies 0.15 eV higher.", "At a charge of −5, its 6 nearest O (at first 1.89 to 2.10 Å away) move by up to 0.7 Å outwards. At a charge of −3, one Bi atom nearby moves 3.5 Å, into the empty site, and then has 5 O at 2.15 to 2.40 Å, and two O have formed a bond of 1.46 Å. At a charge of −2, with one unpaired electron and 70% of the atoms' spin on two O, one Bi atom nearby moves 3.5 Å, into the empty site, and then has 5 O at 2.12 to 2.48 Å, and two O have formed a bond of 1.38 Å. At a charge of 0, with one unpaired electron and 79% of the atoms' spin on two O, one O atom nearby moves 1.9 Å, into the empty site, and then has 2 O at 1.34 to 1.40 Å. At a charge of +2, with one unpaired electron and 85% of the atoms' spin on two O, one O atom nearby moves 2.4 Å, into the empty site, and then has 1 O at 1.32 Å, while one other O atom moves 1.6 Å, and 4 atoms have between them formed 2 O–O bonds of 1.25 to 1.32 Å.", "At a charge of +1 it or the atoms near it can rearrange, but the best such structure that was found misses being stable by 0.55 eV where it comes nearest: one O atom nearby moves 1.3 Å towards the site, and then has 2 O at 1.41 to 1.56 Å, while one other O atom moves 1.3 Å towards the site, and 4 atoms have between them formed 3 O–O bonds of 1.41 to 1.56 Å.", "Where a closed shell's last filled and first empty orbitals lay close in energy and were at least partly localised, our DFT code relaxed it in r²SCAN both without spin and as a triplet. For the charge of +3, where they lay 0.92 eV apart, the triplet was then relaxed in VASP too, and there it lies 0.32 eV lower than the closed shell, and so takes its place. No state with opposed spins and no net moment was sought.", "At a charge of −3 or above, the vacancy's holes can bond the anions around it in many ways. So further starting structures brought those anions together, or moved one towards the empty site. The most promising new structures, if any, were also relaxed in r²SCAN, and count where it finds them clearly lower. A still lower one isn't ruled out. At a charge of −5 the correction for the cell's size is 1.5 eV. It takes the charge as a point, and hasn't been tested here at so high a charge, so what rests on that state is less sure than usual.", "The closed shell at a charge of +1 came out unstable beside a stable open one, from whose structure it wasn't started. So a lower form or spin of it may have been missed, and its energy and levels aren't settled. With the Fermi level at the conduction-band bottom, Bi on Ta's site and a distant vacancy of Bi together cost 1.4 eV less, so there this vacancy may turn into such a pair.", "These numbers aren't settled, and are only for information. Counted from the valence-band top, the runs put the level (+2/0) at 1.31 eV.", "O₂ is taken as no richer than at 1000 K and 1 bar, and all else is at 0 K. With the Fermi level near enough to the conduction-band bottom its energy is below zero, so it would form until it had pushed the Fermi level back.", "Its structure at a charge of +3 isn't described here, and may differ by bonds that are broken or made. At a charge of −3 and −2 it has in effect become Bi on Ta's site beside a vacancy of Bi. No barrier to that change was calculated, so a plain vacancy may persist, with other levels. Only the nearest neighbours are listed, so longer bonds may be left out. In such a compound of Bi and Ta, HSE06's gap may be too wide as well as too narrow, and the levels' depths err with it. The edges' error also passes into the formation energies of charged states, and of those with a shallow or localised carrier.", "Separate calculations, on this crystal or similar ones, suggest that, at a charge of +1 or −4, the vacancy may have a lower structure than this search found, in which an atom of another element has left its own site for the empty one. So the values that this is estimated to change most aren't given, and others may be off by some tenths of an eV. The other values and notes are for the structures that were found, which may persist behind a barrier that wasn't calculated.", "At some charges this defect may be lower with a carrier that traps itself beside it, since such a trap wasn't sought at every charge. So the values that this is likeliest to change aren't given, and the others are for the structures that were found.", "The remaining notes are on the crystal's structure and ground state.", "Without spin–orbit coupling, a wide gap in r²SCAN of an oxide of Bi is typically within about 10% of the measured edge of absorption."]}, "run_times": {"this_property": ["Our DFT code, r²SCAN single point (24 atoms, 24 k-points): 12 s on 4 vCPUs (AMD EPYC).", "Our DFT code, HSE06 single point with band energies (24 atoms, 18 k-points, bands at 3 k-points): 68 s on 16 vCPUs (AMD EPYC).", "Our DFT code, r²SCAN single point with band energies (24 atoms, 64 k-points, bands at 4 k-points): 22 s on 4 vCPUs (AMD EPYC).", "Our DFT code, r²SCAN DFPT Γ-point phonons, permittivity and Born charges with their ground state (24 atoms, 24 k-points, further k-points of its own for the field's response): 68 s on 16 vCPUs (AMD EPYC).", "Our DFT code, r²SCAN DFPT Γ-point phonons with their ground state (24 atoms, 120 k-points): 2.3 min on 16 vCPUs (AMD EPYC).", "pydefect, finite-size charge corrections, 96 runs: 2 to 10 s each on 4 vCPUs, summing to 4.8 min.", "Our DFT code, r²SCAN relaxation of a supercell's atoms, to compare its spins, 2 runs (95 atoms, 1 k-point): 5.5 min (4 steps) and 21 min (spin-polarised, 10 steps) on 4 vCPUs (Intel Xeon).", "Its runs, timed or not, include those on the perfect crystal, and any on an element, but not those behind its hull of competing phases."]}}